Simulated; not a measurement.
{"formula": "Li2NpO3", "space_group": "Cmmm", "property": "refractive index and optical absorption", "method": {"name": "r²SCAN by independent particles, moved to HSE06's gap, without excitons, local fields, phonons or spin–orbit coupling", "program": "dft", "known_error": "We have no test on magnets, and in our tests on 54 other crystals with direct gaps over 1.2 eV, it missed the refractive index measured below the gap by 3% on average."}, "notes": ["Spin–orbit coupling, which is left out, splits a partly filled f shell, and may change the gap and this spectrum markedly.", "The onsets share the error of HSE06's gap. We have no test on such magnets, and in our tests on four magnetic dioxides of actinides HSE06 missed the measured gap by 0.3 eV on average.", "The remaining notes are on the crystal's structure and ground state.", "A partly filled 5f shell has several states in r²SCAN, and a calculation can end in one that is up to 0.1 eV per atom above the lowest, with another gap and another ranking of the magnetic orders.", "The ground state's moments on neptunium are the spins alone, without the orbital moments that spin–orbit coupling brings. The real moments on neptunium, and their order, may be quite different, or they may vanish.", "r²SCAN puts the filled 5f levels of neptunium too high and the empty ones too low, so the real gap may be much wider than r²SCAN's, as it was by 1.5 to 2 eV in our tests of three dioxides.", "With spin–orbit coupling a gap in r²SCAN is usually too narrow, so it needn't be nearer the real one than the gap without.", "r²SCAN can choose the wrong magnetic order, or give one to a crystal that really has none."], "caution": "Some of these results are doubtful; see the notes after them.", "values": {"refractive_index_at_long_wavelengths": 1.97, "electronic_permittivity": 3.86, "refractive_index_at_589_nm": 2.05, "refractive_index_at_589_nm_by_polarisation": {"along a": 1.96, "along b": 1.83, "along c": 2.32}, "birefringence_at_long_wavelengths": 0.356, "birefringence_at_589_nm": 0.488, "abbe_number": 11, "onset_of_direct_absorption_at_1_per_μm_eV": 3.15, "onset_above_band_gap_eV": 0.06, "onset_of_direct_absorption_at_10_per_μm_eV": 3.19, "direct_absorption_at_589_nm_per_μm": 0, "efficiency_of_an_ideal_solar_cell_0.5_μm_thick_by_direct_absorption_percent": 3.1}, "structure": {"cell": {"a": 4.478, "b": 9.545, "c": 3.514}, "sites": [["Li", "4i", 0, 0.1568, 0], ["Np", "2c", 0.5, 0, 0.5], ["O", "2d", 0, 0, 0.5], ["O", "4i", 0, 0.355, 0]], "relaxed_in": "r²SCAN", "starting_structure": "a calculated one, made by putting other elements into a structure from the Materials Project or the Crystallography Open Database and relaxing it with the learned potential PET-OMat"}, "ground_state": {"method": "r²SCAN", "program": "dft", "energy_above_hull_meV_per_atom": 47, "magnetic_order": "antiferromagnetic"}, "notes_on_the_results": {"notes": ["Every transition is moved up by 1.85 eV, which makes the least direct gap 3.10 eV, as in HSE06. That is also its band gap, to within 0.02 eV.", "The transition across r²SCAN's least direct gap is forbidden or nearly so: its Kane energy 2|p|²/m is under 0.01 eV. No transition at that point up to 3.0 eV higher has a mean Kane energy of 1 eV. But absorption is strong just above that gap, so the transition across the least direct gap doesn't describe the edge.", "Some polarisation reaches 1 per μm at 3.14 eV, and at 3.47 eV all of them do, a spread of 0.33 eV. By axis, it is first reached at 3.41 eV along a, 3.37 eV along b and 3.14 eV along c.", "Up to 10 eV, the mean ε₂, smoothed by 0.1 eV, has peaks of 3.9 at 3.3 eV, 1.1 at 5.3 eV and 4.5 at 8.3 eV.", "Sunlight (AM1.5G) offers 1.4 mA/cm² above the band gap of 3.09 eV, of which a film 500 nm thick on a mirror, with no reflection at its front, absorbs 1.2. With only the radiative loss of a perfect absorber with that gap, a film's efficiency would be 3.1%. That is as uncertain as the absorption near the edge.", "The shift exceeds the gap that it corrects, so the strength of the absorption near the edge is uncertain. Where that absorption is strong, the index is uncertain too, even at long wavelengths. In a magnet one shift for all transitions is crude, and those within an ion's own shell, which colour many such crystals, are missing. Its magnetic order, with its orbitals, has less symmetry than the given structure, and so adds to any difference between polarisations. Domains, or warmth, would average that part out. With Np, spin–orbit coupling could lower the edge by anything from almost nothing to about 1.2 eV, and no value from this spectrum is corrected for that. If p, d or f levels of Np form a band edge, spin–orbit coupling mixes them, which can brighten a weak or forbidden transition, though not one that parity forbids, and can shrink the spread between polarisations. r²SCAN misplaces the f levels of Np, so the transitions from or to them are unreliable.", "The order of its spins splits polarisations that the given structure makes alike, so the spread of the onsets is unsure, and the birefringence may owe something to that order.", "The remaining notes are on the crystal's structure and ground state.", "In its magnetic order, a distortion strains the crystal by up to 0.7% and shifts atoms by up to 0.05 Å, which is averaged out in the structure that is given."]}, "run_times": {"this_property": ["HSE06 single point with band energies, 2 runs (12 atoms, 50 k-points, bands at 10 k-points, spin-polarised): 3.5 to 6.2 min each on 16 vCPUs (Intel Xeon).", "PBEsol+U single point, 2 runs (12 atoms, 18 k-points, spin-polarised): 7 to 14 s each on 4 vCPUs (Intel Xeon).", "PBEsol+U search for the lowest filling of the orbitals (12 atoms, 18 k-points, spin-polarised, light settings): 93 s on 4 vCPUs (Intel Xeon).", "r²SCAN single point with independent-particle optics, 2 runs (12 atoms, 252 k-points, spin-polarised): 25 s (1 k-point for the optics, 40 empty bands) and 4.5 min (58 empty bands, k·p interpolation between the k-points) on 16 vCPUs (Intel Xeon).", "Together these used 4.0 vCPU-hours."]}}